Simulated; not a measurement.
{"formula": "Y2Cu3", "space_group": "Cmcm", "property": "optical response and colour of a metal", "method": {"name": "r²SCAN", "program": "dft", "known_error": "In our tests on 21 metals, its reflectance near 633 nm missed the measured one by 4 percentage points in the median, but by 19 to 28 in copper, TiN and AuAl₂, and in an earlier test by 38 in VN."}, "notes": ["The spectrum is that of independent particles, without local fields or spin–orbit coupling. The free electrons' damping isn't calculated, but taken as 0.1 eV. The transitions between bands are smeared by 0.1 eV, and their lifetimes, which would smooth peaks and dips, are left out.", "A reflectance is a flat surface's at normal incidence, and the colour is that of its mirror reflection in daylight. They and ε are means over polarisations. The film is free-standing and has that mean ε, and the sunlight is AM1.5G. The sphere is far smaller than the wavelength, and a value for a range is a mean over photon energy. The dip is the lowest clear local minimum from 390 to 750 nm, and its place is only rough.", "r²SCAN puts the filled d bands of Cu too high, so any transitions from them begin too low, in a true metal by some tenths of an eV.", "The lowest plasmon is taken as the first energy at which ε₁ rises through zero with an ε₂ under 2, or under 5 if that zero is sharp. The strongest peak of energy loss can lie far higher. Over 8 eV ε₁ often grazes zero, so the plasmon can be many eV wide, and another zero could have counted. Its energy hasn't been tested against measurement."], "values": {"unscreened_plasma_energy_of_free_electrons_eV": 3.86, "least_unscreened_plasma_energy_over_polarisations_eV": 3.01, "polarisation_of_plasmon_and_onset": "along c", "lowest_plasmon_eV": 12.64, "interband_onset_eV": null, "reflectance_percent": {"450 nm": 41, "550 nm": 66, "633 nm": 73, "650 nm": 74}, "permittivity_at_633_nm": {"ε1": -12, "ε2": 9.1}, "dip_in_reflectance": {"wavelength_nm": 450, "reflectance_percent": 41}, "interband_ε2": {"0.5 eV": 104, "0.75 eV": 70, "1 eV": 51, "1.25 eV": 32, "1.5 eV": 18, "2 eV": 8.6, "3 eV": 8.1, "5 eV": 4.9}, "plasmonic_quality_−ε1/ε2_at_633_nm": 1.3, "colour_CIELAB": {"L*": 84, "a*": -1, "b*": 22, "C*": 22}, "sunlight_absorbed_by_an_opaque_piece_percent": 31, "daylight_through_a_10_nm_film_percent": 44, "width_of_hyperbolic_range_eV": 0.0, "absorption_of_a_small_sphere_in_water_um2_per_um3": {"400 to 700 nm": 30, "700 to 1350 nm": 3.5}, "mean_interband_ε2_from_800_to_2500_nm": 52}, "structure": {"cell": {"a": 3.651, "b": 25.572, "c": 4.204}, "sites": [["Y", "4c", 0, 0.0701, 0.25], ["Y", "4c", 0, 0.7977, 0.25], ["Cu", "4c", 0, 0.3835, 0.25], ["Cu", "4c", 0, 0.4771, 0.25], ["Cu", "4c", 0, 0.6699, 0.25]], "relaxed_in": "r²SCAN", "starting_structure": "a calculated one from the Alexandria database"}, "ground_state": {"method": "r²SCAN", "program": "dft", "energy_above_hull_meV_per_atom": 16, "magnetic_order": "none"}, "notes_on_the_results": {"notes": ["The free electrons' plasma energy is 3.86 eV (3.7 along a, 3.0 along b and 4.7 along c). The plasmon is given for light polarised along c, where the crystal conducts best. That polarisation's ε₁ first rises through zero at 4.48 eV, but with an ε₂ of 5.4 that is too damped to count as a plasmon. The lowest zero that is sharp, or has little loss, is the plasmon at 12.64 eV.", "Up to 8 eV, the mean ε₂ of the transitions between bands has local peaks of 8.2 at 3.1 eV and 4.5 at 6.2 eV. For light polarised along c, the ε₂ of the transitions between bands is already over 1 at 0.3 eV, the lowest energy that is looked at, so no onset is given. A clear window, in which it stays under 1 just above the plasmon, is looked for only where the plasmon lies under 5 eV.", "At 633 nm, depending on the polarisation, it reflects 68% along a, 78% along b and 73% along c, a contrast of 9 points by the unrounded values.", "Between 0.5 and 5 eV, a small sphere of it in water absorbs with its most prominent peak at 2.52 eV, where its cross-section for each volume is 47 μm² per μm³ and ε is −3.9 + 4.6i for the polarisation that absorbs most. By 5 eV that cross-section has risen further, to 96. The sphere's plasmon needs ε₁ near −3.5 and a small ε₂.", "From 5.66 eV to 6.19 eV, ε₁ is negative for one polarisation and positive for another, and that is the widest of several such stretches. But to count as hyperbolic it has to be larger in size than ε₂ in both, and no such range is 0.05 eV wide. Within that stretch it comes nearest at 5.96 eV, where ε is −1.3 + 3.6i along a, 0.87 + 4.1i along b and 1.0 + 4.1i along c."]}, "run_times": {"this_property": ["r²SCAN single point with independent-particle optics (10 atoms, 400 k-points, 159 bands, k·p interpolation between the k-points): 2.9 min on 4 vCPUs (AMD EPYC)."]}}